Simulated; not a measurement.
{"formula": "RhPd5In6", "space_group": "Cmmm", "property": "electric field gradients and quadrupole couplings", "method": {"name": "r²SCAN", "program": "our DFT code", "known_error": "In our tests on 74 crystals, 83 quadrupole couplings of various elements lay typically 10% from the measured ones, and within 25% four times in five, though small ones can be far off."}, "notes": ["The gradients are for atoms at rest. Vzz is the tensor's principal value of largest size. A coupling is the size of eQVzz/h, for the isotope's tabulated quadrupole moment Q (Stone, IAEA, INDC(NDS)-0833, 2021). A site's number counts its element's sites in the structure's order.", "Spin–orbit coupling is left out, which can move the gradients at and beside In. In our tests it moved some heavy elements' by next to nothing, and Bi's in Bi₂Se₃ by over half."], "caution": "Some of these results are doubtful; see the notes after them.", "structure": {"cell": {"a": 4.607, "b": 13.851, "c": 6.496}, "sites": [["Rh", "2a", 0, 0, 0], ["Pd", "2d", 0, 0, 0.5], ["Pd", "4i", 0, 0.3314, 0], ["Pd", "4j", 0, 0.3309, 0.5], ["In", "4l", 0, 0.5, 0.2466], ["In", "8n", 0, 0.1645, 0.2483]], "relaxed_in": "r²SCAN", "starting_structure": "a calculated one from the Alexandria database"}, "values": {"sites": {"Rh": {"Vzz_1e21_V_per_m2": null}, "Pd1": {"Vzz_1e21_V_per_m2": -2.21, "asymmetry": 0.04, "isotope": "105Pd", "quadrupole_coupling_size_MHz": 35.2, "highest_NQR_line_MHz": 10.6}, "Pd2": {"Vzz_1e21_V_per_m2": 0.69, "asymmetry": 0.15, "isotope": "105Pd", "quadrupole_coupling_size_MHz": 11.1, "highest_NQR_line_MHz": 3.31}, "Pd3": {"Vzz_1e21_V_per_m2": null}, "In1": {"Vzz_1e21_V_per_m2": 3.44, "asymmetry": 0.99, "isotope": "115In", "quadrupole_coupling_size_MHz": 64.3, "highest_NQR_line_MHz": 9.81}, "In2": {"Vzz_1e21_V_per_m2": -2.77, "asymmetry": 0.16, "Vzz_axis": "along its bonds to Pd and Rh", "isotope": "115In", "quadrupole_coupling_size_MHz": 51.7, "highest_NQR_line_MHz": 8.61}}}, "ground_state": {"method": "r²SCAN", "program": "our DFT code", "energy_above_hull_meV_per_atom": 15, "magnetic_order": "none"}, "notes_on_the_results": {"notes": ["In 10²¹ V/m², Vzz comes out as +0.68 (asymmetry 0.90) at Rh and +0.17 (asymmetry 0.33) at Pd3. That isn't given as a value, since it changes much with the k-points.", "By Löwdin's projections, In1's p orbital along the axis of Vzz holds 0.69 electrons, and the two across it 0.72 each on average; In2's p orbital along the axis of Vzz holds 0.73 electrons, and the two across it 0.71 each on average. These counts move charge from anions to cations, so they compare only between sites with like neighbours, and to about 0.03 electron. In our tests an imbalance of under 0.2 electron followed the gradient poorly.", "The gradient at Pd1 and Pd2 is what is left of large parts that cancel. In our repeats of gradients over 0.3 × 10²¹ V/m² that passed our other checks, our DFT code's and VASP's sizes differed by over a quarter at 3 of 36 sites of Pd and 12 of 55 of Pt.", "At Pd1 and Pd2, a coarser mesh of k-points may change the gradient by up to a quarter, or by 0.04 × 10²¹ V/m² where it is small.", "Where the asymmetry is near 1, Vzz's sign and axis say little.", "The remaining notes are on the crystal's structure and ground state.", "The crystal's relaxation began in space group P2/m with 12 atoms in the primitive cell, and ended within 0.03 Å of the higher symmetry of space group Cmmm."]}, "run_times": {"this_property": ["Our DFT code, r²SCAN single point with electric field gradients, 2 runs (12 atoms): 17 s (440 k-points) and 39 s (900 k-points) on 16 vCPUs (AMD EPYC).", "Our DFT code, r²SCAN single point (12 atoms, 440 k-points): 26 s on 16 vCPUs (AMD EPYC).", "Together these used 22 vCPU-minutes."]}}